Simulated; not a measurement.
{"formula": "RbLuHgTe3", "space_group": "Cmcm", "property": "orbital make-up of the electronic states", "method": {"name": "r²SCAN+rVV10, with Löwdin's projections of the states", "program": "our DFT code", "known_error": "In our tests on 61 crystals, our DFT code and VASP agreed within 0.05 eV on a centre and 1 point on a share nine times in ten, but another choice of orbitals often changes a share by 10 to 60% of itself, and typically moves a centre by 0.1 eV, or by 0.3 for an early metal's d and 0.7 for a metal's p."}, "notes": ["Our DFT code projects the states on free atoms' orbitals, made orthogonal by Löwdin's method, and our own script averages over energy, so counts and shares are approximate.", "A shell's centre is the mean energy of the middle 80% of its filled states, over all its element's atoms, and its marks are the means around their 10% and 90% points. Its count includes its share of the bonds, so a formally empty shell has one too.", "Energies are from the valence-band top, and states are counted down to −12 eV, or −17 for Rb 4p, Lu 5d, Hg 5d, Te 5s and Te 5p. A shell may have gaps between its marks, so its centre is a mean and needn't be a level. Weight in a distant band can pull a mark far out, and the centre too.", "The shares of the highest filled and the lowest empty state are means over any states that are degenerate with them. Those within 0.3 eV can differ, since a flatter band nearby can outweigh that state.", "The d shell of Lu is wide enough to take in part of the neighbours' states, so its weight in the filled states can be too high.", "r²SCAN puts Lu's filled 4f levels too high, so their centre is too shallow.", "The remaining notes are on the crystal's structure and ground state.", "Without spin–orbit coupling, a narrow gap in r²SCAN+rVV10 of a compound of Sb, Te, Hg or Tl can be too wide as well as too narrow.", "With spin–orbit coupling a gap in r²SCAN+rVV10 is usually too narrow, so it needn't be nearer the real one than the gap without."], "caution": "Some of these results are doubtful; see the notes after them.", "values": {"filled_shells": {"Rb 4p": {"electrons_per_atom": 6.0, "centre_eV": -11.52, "lower_mark_eV": -11.8, "upper_mark_eV": -11.1}, "Lu 5d": {"electrons_per_atom": 1.9, "centre_eV": null, "lower_mark_eV": null, "upper_mark_eV": -1.3}, "Lu 4f": {"electrons_per_atom": 14.0, "centre_eV": -5.38, "lower_mark_eV": -5.4, "upper_mark_eV": -5.3}, "Hg 5d": {"electrons_per_atom": 9.9, "centre_eV": -7.29, "lower_mark_eV": -7.6, "upper_mark_eV": -6.8}, "Te 5s": {"electrons_per_atom": 1.8, "centre_eV": -10.88, "lower_mark_eV": -11.7, "upper_mark_eV": -7.8}, "Te 5p": {"electrons_per_atom": 4.8, "centre_eV": -2.13, "lower_mark_eV": -4.5, "upper_mark_eV": -0.9}}, "shares_within_0.3_eV_of_the_valence_band_top_percent": {"Te 5p": 93, "Hg 5d": 3, "Lu 5d": 2, "the rest": 2}, "shares_within_0.3_eV_of_the_conduction_band_bottom_percent": {"Te 5p": 29, "Lu 5d": 9, "Te 5s": 3, "the rest": 58}, "shares_of_the_highest_filled_state_percent": {"Te 5p": 95, "Hg 5d": 3, "the rest": 1}, "shares_of_the_lowest_empty_state_percent": {"Te 5p": 25, "Te 5s": 4, "Lu 5d": 2, "the rest": 70}}, "structure": {"cell": {"a": 4.41, "b": 15.976, "c": 11.614}, "sites": [["Rb", "4c", 0, 0.2458, 0.25], ["Lu", "4a", 0, 0, 0], ["Hg", "4c", 0, 0.5455, 0.25], ["Te", "4c", 0, 0.9302, 0.25], ["Te", "8f", 0, 0.3705, 0.541]], "relaxed_in": "r²SCAN+rVV10", "starting_structure": "a calculated one from the Open Quantum Materials Database"}, "ground_state": {"method": "r²SCAN+rVV10", "program": "our DFT code", "energy_above_hull_meV_per_atom": 3, "magnetic_order": "none"}, "notes_on_the_results": {"notes": ["Part of Lu 5d lies far down, among the s bands, which pull its lower mark down to −10.5 eV, and can pull its centre too, which comes out at −3.28 eV, so neither is given as a value.", "The highest energy at which Rb 4p holds most of the states is −11.23 eV, with no empty range between that and the next filled states.", "The rest of the states lies in shells that aren't named, such as most elements' outer s, or in no orbital, as between the atoms. At the conduction-band bottom it is so large that the named shells are a poor description. Most metals' empty p shells aren't projected on, so their neighbours' counts and shares take in part of that weight.", "These states are calculated without spin–orbit coupling, which would split Hg 5d, Lu 4f, Rb 4p and Te 5p."]}, "run_times": {"this_property": ["Our DFT code, r²SCAN+rVV10 single point with density of states (12 atoms, 108 k-points, 845-point k-mesh for the density of states): 66 s on 16 vCPUs (Intel Xeon)."]}}